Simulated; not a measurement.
{"formula": "GaBi", "space_group": "Fmmm", "property": "orbital make-up of the electronic states", "method": {"name": "r²SCAN+rVV10, with Löwdin's projections of the states", "program": "our DFT code", "known_error": "In our tests on 61 crystals, our DFT code and VASP agreed within 0.05 eV on a centre and 1 point on a share nine times in ten, but another choice of orbitals often changes a share by 10 to 60% of itself, and typically moves a centre by 0.1 eV, or by 0.3 for an early metal's d and 0.7 for a metal's p."}, "notes": ["Our DFT code projects the states on free atoms' orbitals, made orthogonal by Löwdin's method, and our own script averages over energy, so counts and shares are approximate.", "A shell's centre is the mean energy of the middle 80% of its filled states, over all its element's atoms, and its marks are the means around their 10% and 90% points. Its count includes its share of the bonds, so a formally empty shell has one too.", "Energies are from the Fermi level, and states are counted down to −17 eV. A shell may have gaps between its marks, so its centre is a mean and needn't be a level. Weight in a distant band can pull a mark far out, and the centre too.", "Densities of states are of both spins, and are converged to about 5%, except beside narrow peaks and in dips. Those at the Fermi level are averaged over about 0.1 eV, so beside a steep edge they take in its tail.", "The rest of the states lies in shells that aren't named, such as most elements' outer s, or in no orbital, as between the atoms.", "These states are calculated without spin–orbit coupling, which would split Bi 6p."], "caution": "The crystal's structure or ground state is in some doubt; see the notes after the results.", "structure": {"cell": {"a": 4.645, "b": 4.709, "c": 18.81}, "sites": [["Ga", "8i", 0, 0, 0.209], ["Bi", "8i", 0, 0, 0.4142]], "relaxed_in": "r²SCAN+rVV10", "starting_structure": "a calculated one from the Alexandria database"}, "values": {"filled_shells": {"Ga 4s": {"electrons_per_atom": 1.4, "centre_eV": -5.11, "lower_mark_eV": -9.2, "upper_mark_eV": -1.1}, "Ga 4p": {"electrons_per_atom": 1.7, "centre_eV": null, "lower_mark_eV": null, "upper_mark_eV": -0.6}, "Bi 6s": {"electrons_per_atom": 1.9, "centre_eV": -10.73, "lower_mark_eV": -12.7, "upper_mark_eV": -5.2}, "Bi 6p": {"electrons_per_atom": 3.0, "centre_eV": -2.76, "lower_mark_eV": -7.3, "upper_mark_eV": -0.6}}, "states_at_the_fermi_level_per_eV_per_atom": 0.42, "mean_states_per_eV_per_atom_in_ranges_from_the_fermi_level": {"−1.5 to 0 eV": 0.49, "−0.3 to 0 eV": 0.42, "0 to 0.3 eV": 0.42, "0 to 1.5 eV": 0.49}, "shares_at_the_fermi_level_percent": {"Bi 6p": 52, "Ga 4p": 28, "Ga 4s": 12, "Bi 6s": 4, "the rest": 3}, "states_at_the_fermi_level_per_eV_per_atom_of_its_element": {"Ga 4s": 0.1, "Ga 4p": 0.24, "Bi 6s": 0.037, "Bi 6p": 0.44}}, "ground_state": {"method": "r²SCAN+rVV10", "program": "our DFT code", "energy_above_hull_meV_per_atom": 173, "magnetic_order": "none"}, "notes_on_the_results": {"notes": ["Part of Ga 4p lies far down, among the s bands, which pull its lower mark down to −10.6 eV, and can pull its centre too, which comes out at −4.33 eV, so neither is given as a value.", "Within 1.5 eV of the Fermi level the density of states, per eV and atom and averaged over about 0.1 eV, is highest (0.60) at +1.30 eV. Within 1.5 eV of the Fermi level it is lowest (0.40) at −1.45 eV.", "The remaining notes are on the crystal's structure and ground state.", "The crystal's structure is within 0.1 Å of space group I4/mmm.", "The crystal's relaxation began in space group C2/m with 4 atoms in the primitive cell, and ended within 0.03 Å of the higher symmetry of space group Fmmm.", "Another structure of this formula, one from the Materials Project in space group F-43m, lies 169 meV per atom below the crystal."]}, "run_times": {"this_property": ["Our DFT code, r²SCAN+rVV10 single point with density of states (4 atoms, 11×11×11 k-mesh, 20×20×20 k-mesh for the density of states): 21 s on 16 vCPUs (AMD EPYC)."]}}